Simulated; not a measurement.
{"formula": "MgIn2F4", "space_group": "C2/c", "property": "infrared spectrum", "method": {"name": "r²SCAN, from the harmonic vibrations at Γ and the Born charges", "program": "dft", "known_error": "In our tests of r²SCAN on 200 measured infrared and Raman lines of 41 crystals, half of the frequencies were within 1.6% and nine in ten within 7%, soft ones worst, but no intensity was compared with a measurement."}, "notes": ["By symmetry, the optical modes are 10Ag + 11Bg, seen in Raman spectra alone; and 9Au + 9Bu, seen in infrared spectra alone.", "Only a few kinds of bond are examined in naming a mode's motion, so it may also stretch others.", "The lines are at their harmonic, transverse frequencies. Stability away from Γ wasn't calculated. Intensities are areas, averaged over directions and for a mole of the formula as it's written. A relative one has the largest as 100, and is null where symmetry forbids the line. Brackets give the direction of the field that is absorbed. Only the main shares of the kinetic energy are given.", "The remaining notes are on the crystal's structure and ground state.", "The gap of a halide in r²SCAN is typically 25 to 35% too narrow, by our tests."], "caution": "Some of these results are doubtful; see the notes after them.", "structure": {"cell": {"a": 10.373, "b": 8.504, "c": 5.287, "beta": 93.5}, "sites": [["Mg", "4e", 0, 0.0866, 0.25], ["In", "8f", 0.1584, 0.3557, 0.7373], ["F", "8f", 0.0975, 0.0869, 0.5864], ["F", "8f", 0.1333, 0.2325, 0.1263]], "relaxed_in": "r²SCAN", "starting_structure": "a calculated one from the Alexandria database"}, "values": {"infrared_active_lines": 18, "strongest_line_cm-1": 401, "its_intensity_km_per_mol": 404, "total_intensity_km_per_mol": 2585, "highest_polar_longitudinal_frequency_cm-1": 479, "lines": [{"frequency_cm-1": 43, "symmetry": "Bg", "relative_intensity": null, "raman_active": true, "kinetic_energy": "In 95%"}, {"frequency_cm-1": 48, "symmetry": "Au (∥ b)", "relative_intensity": 7, "raman_active": false, "kinetic_energy": "In 92%"}, {"frequency_cm-1": 58, "symmetry": "Bu (⊥ b)", "relative_intensity": 5, "raman_active": false, "kinetic_energy": "In 95%"}, {"frequency_cm-1": 60, "symmetry": "Ag", "relative_intensity": null, "raman_active": true, "kinetic_energy": "In 99%"}, {"frequency_cm-1": 64, "symmetry": "Bg", "relative_intensity": null, "raman_active": true, "kinetic_energy": "In 97%"}, {"frequency_cm-1": 82, "symmetry": "Au (∥ b)", "relative_intensity": 0, "raman_active": false, "kinetic_energy": "In 92%"}, {"frequency_cm-1": 82, "symmetry": "Ag", "relative_intensity": null, "raman_active": true, "kinetic_energy": "In 98%"}, {"frequency_cm-1": 103, "symmetry": "Bu (⊥ b)", "relative_intensity": 16, "raman_active": false, "kinetic_energy": "F 78%, In 15%"}, {"frequency_cm-1": 105, "symmetry": "Bu (⊥ b)", "relative_intensity": 29, "raman_active": false, "kinetic_energy": "F 52%, In 29%, Mg 19%"}, {"frequency_cm-1": 114, "symmetry": "Au (∥ b)", "relative_intensity": 54, "raman_active": false, "kinetic_energy": "F 61%, In 31%"}, {"frequency_cm-1": 115, "symmetry": "Ag", "relative_intensity": null, "raman_active": true, "kinetic_energy": "In 86%"}, {"frequency_cm-1": 116, "symmetry": "Bg", "relative_intensity": null, "raman_active": true, "kinetic_energy": "In 90%"}, {"frequency_cm-1": 119, "symmetry": "Bg", "relative_intensity": null, "raman_active": true, "kinetic_energy": "F 93%"}, {"frequency_cm-1": 148, "symmetry": "Ag", "relative_intensity": null, "raman_active": true, "kinetic_energy": "F 84%"}, {"frequency_cm-1": 154, "symmetry": "Bu (⊥ b)", "relative_intensity": 41, "raman_active": false, "kinetic_energy": "F 83%"}, {"frequency_cm-1": 161, "symmetry": "Bg", "relative_intensity": null, "raman_active": true, "kinetic_energy": "F 90%"}, {"frequency_cm-1": 194, "symmetry": "Au (∥ b)", "relative_intensity": 11, "raman_active": false, "kinetic_energy": "F 87%"}, {"frequency_cm-1": 195, "symmetry": "Ag", "relative_intensity": null, "raman_active": true, "kinetic_energy": "F 95%"}, {"frequency_cm-1": 201, "symmetry": "Bg", "relative_intensity": null, "raman_active": true, "kinetic_energy": "F 91%"}, {"frequency_cm-1": 211, "symmetry": "Bu (⊥ b)", "relative_intensity": 85, "raman_active": false, "kinetic_energy": "F 92%"}, {"frequency_cm-1": 216, "symmetry": "Au (∥ b)", "relative_intensity": 1, "raman_active": false, "kinetic_energy": "F 97%"}, {"frequency_cm-1": 236, "symmetry": "Ag", "relative_intensity": null, "raman_active": true, "kinetic_energy": "F 97%"}, {"frequency_cm-1": 249, "symmetry": "Bg", "relative_intensity": null, "raman_active": true, "kinetic_energy": "F 57%, Mg 41%"}, {"frequency_cm-1": 252, "symmetry": "Au (∥ b)", "relative_intensity": 5, "raman_active": false, "kinetic_energy": "F 97%"}, {"frequency_cm-1": 263, "symmetry": "Bu (⊥ b)", "relative_intensity": 41, "raman_active": false, "kinetic_energy": "F 85%"}, {"frequency_cm-1": 265, "symmetry": "Ag", "relative_intensity": null, "raman_active": true, "kinetic_energy": "F 64%, Mg 35%"}, {"frequency_cm-1": 277, "symmetry": "Bg", "relative_intensity": null, "raman_active": true, "kinetic_energy": "F 95%"}, {"frequency_cm-1": 296, "symmetry": "Au (∥ b)", "relative_intensity": 18, "raman_active": false, "kinetic_energy": "F 93%"}, {"frequency_cm-1": 300, "symmetry": "Ag", "relative_intensity": null, "raman_active": true, "kinetic_energy": "F 94%", "motion": "stretches Mg–F"}, {"frequency_cm-1": 301, "symmetry": "Bu (⊥ b)", "relative_intensity": 21, "raman_active": false, "kinetic_energy": "F 88%"}, {"frequency_cm-1": 339, "symmetry": "Bg", "relative_intensity": null, "raman_active": true, "kinetic_energy": "F 84%, Mg 15%"}, {"frequency_cm-1": 367, "symmetry": "Au (∥ b)", "relative_intensity": 82, "raman_active": false, "kinetic_energy": "F 57%, Mg 43%", "motion": "stretches Mg–F"}, {"frequency_cm-1": 386, "symmetry": "Ag", "relative_intensity": null, "raman_active": true, "kinetic_energy": "F 71%, Mg 29%", "motion": "stretches Mg–F"}, {"frequency_cm-1": 399, "symmetry": "Au (∥ b)", "relative_intensity": 45, "raman_active": false, "kinetic_energy": "F 72%, Mg 27%", "motion": "stretches Mg–F"}, {"frequency_cm-1": 401, "symmetry": "Bu (⊥ b)", "relative_intensity": 100, "raman_active": false, "kinetic_energy": "Mg 63%, F 37%", "motion": "stretches Mg–F"}, {"frequency_cm-1": 404, "symmetry": "Bg", "relative_intensity": null, "raman_active": true, "kinetic_energy": "F 56%, Mg 44%", "motion": "stretches Mg–F"}, {"frequency_cm-1": 414, "symmetry": "Ag", "relative_intensity": null, "raman_active": true, "kinetic_energy": "F 78%, Mg 21%", "motion": "stretches Mg–F"}, {"frequency_cm-1": 421, "symmetry": "Bu (⊥ b)", "relative_intensity": 78, "raman_active": false, "kinetic_energy": "Mg 65%, F 34%", "motion": "stretches Mg–F"}, {"frequency_cm-1": 444, "symmetry": "Bg", "relative_intensity": null, "raman_active": true, "kinetic_energy": "Mg 80%, F 19%", "motion": "stretches Mg–F"}]}, "ground_state": {"method": "r²SCAN", "program": "dft", "energy_above_hull_meV_per_atom": 63, "magnetic_order": "none"}, "notes_on_the_results": {"notes": ["The second strongest line, at 211 cm⁻¹, is 85% as strong as the strongest, so a small error could make them change places.", "The Born charges, as means over directions and each element's atoms, are 2.38 for Mg, 1.91 for In and −1.55 for F. A line's dipole needn't follow from the mean Born charges, since their principal values run from 1.29 to 2.48 for In and from −2.57 to −0.85 for F.", "The remaining notes are on the crystal's structure and ground state.", "The crystal's relaxation began in space group P-1 with 14 atoms in the primitive cell, and ended within 0.03 Å of the higher symmetry of space group C2/c."]}, "run_times": {"this_property": ["r²SCAN DFPT Γ-point phonons, permittivity and Born charges with their ground state (14 atoms, 64 k-points, further k-points of its own for the field's response): 2.2 min on 16 vCPUs (Intel Xeon)."]}}